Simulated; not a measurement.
{"reaction": "HfBr4 → HfBr3 + Br", "what": "Loss of Br from hafnium tetrabromide as a radical, in the gas", "about": "Each species is calculated as one uncharged molecule in vacuum, in its lowest form found, whatever its form in a real solid, liquid or vapour. Molecules are chosen to fill series, and some have never been made.", "series": ["Loss of Br from MBr4 as a radical, in the gas", "Loss of X from HfX4 as a radical, in the gas", "Loss of Br from HfBr3Z as a radical, in the gas", "Loss of Br from HfBrZ3 as a radical, in the gas", "Loss of Br from HfBrₙCp₄₋ₙ as a radical, in the gas", "Loss of Br from HfBrₙ as a radical, in the gas"], "method": {"program": "The DFT code, in Gaussian basis sets, with all electrons and scalar relativity (X2C).", "structures": "Shapes, conformers and spins were searched with the learned potential OrbMol-v2. The lowest few of each spin were then relaxed in PBE0-D3(BJ), which also gave the harmonic vibrations. That used x2c-TZVPPall on C and H, and the energies' basis on other atoms.", "energies": "Single points on those structures, each with a search for lower electronic states, in x2c-TZVPPall (quadruple zeta from K on) with added diffuse functions, and with no counterpoise correction. Open shells are unrestricted, and so is a singlet where that lowers it. Each species has the spin that is lowest in ωB97M-V, which is the main method. ωB97M(2) is a double hybrid. Its second-order term can fail badly for a partly filled d shell, above all in the first row.", "CCSD(T)": "On restricted Hartree–Fock orbitals, in x2c-TZVPPall, plus MP2's change on going to x2c-QZVPPall with added diffuse functions. Hf to Hg instead have cc-pwCVTZ-PP and cc-pwCVQZ-PP, with core potentials. The valence is correlated, with any shells just under it, and the rest is frozen. It isn't extrapolated to a complete basis.", "thermal_terms": "An ideal gas at 1 bar, of rigid rotors with PBE0-D3(BJ)'s unscaled harmonic vibrations. The entropy of modes under about 100 cm⁻¹ is damped by Grimme's formula. Only one conformer counts, so entropies and free energies of floppy molecules are rough. All the methods share these terms, and the spin–orbit shift.", "charges_and_bond_orders": "Intrinsic charges and spin populations come from the DFT code's own form of intrinsic atomic orbitals, and bond orders are Wiberg–Mayer indices in similar orbitals.", "spin_orbit_coupling": "Its shift is that of self-consistent two-component PBE0, in a triple-zeta basis with spin–orbit core potentials on heavy atoms. A light degenerate radical has its first-order lowering instead, and a free F, Cl or Br atom has its hydride's shift plus that lowering (an atom's from the DFT code's built-in PBE atom)."}, "check_against_measurements": "This reaction counts as unchecked, as the check had too few cases like it. On 30 measured transition metals' bond enthalpies (nearly all to F, Cl or methyl, and none of them to Zr or Hf), ωB97M-V is off by a mean of 18 kJ/mol (4.8%), and passes the marks that were set beforehand.", "check_of_the_search": "Of 139 random reactions that were searched again, with 2.5 times the effort and other random starts, 0 of 263 species and 2 of 32 saddles came out over 4 kJ/mol lower. The largest fall in a barrier was 41 kJ/mol (13%). The reaction enthalpies moved by a mean of 0.1 kJ/mol (0.04%). That leaves out 1 whose repeat hadn't ended.", "products_less_reactants": {"enthalpy_at_298_K_kJ_per_mol": {"ωB97M-V": 422.4, "PBE0-D3(BJ)": 430.9, "r²SCAN-D4": 435.8, "ωB97M(2)": 437.1, "CCSD(T)": 436.4}, "agreement": "The 5 values agree on its sign. They span 15 kJ/mol, or 3% of ωB97M-V's.", "its_parts_kJ_per_mol": {"ωB97M-V electronic energy": 440.1, "spin–orbit shift": -16.1, "PBE0-D3(BJ) zero-point energy": -2.8, "heating to 298 K": 1.1}, "PBE0-D3(BJ)_entropy_at_298_K_J_per_mol_K": 148, "ωB97M-V_Gibbs_energy_at_1_bar_kJ_per_mol": {"298 K": 378, "500 K": 347, "700 K": 316}, "D3(BJ)_dispersion's_part_of_PBE0's_value_kJ_per_mol": 9.5}, "the_broken_bond_in_PBE0-D3(BJ)": {"ligand": "Br", "distances_Å": {"Hf–Br": 2.449}, "bond_order": 1.13, "relaxed_force_constant_N_per_m": 223, "ligand's_intrinsic_charge_e": -0.26, "ligand's_Bader_charge_e": -0.57, "electronic_energy_to_part_the_unrelaxed_fragments_kJ_per_mol": 474, "their_relaxation_afterwards_kJ_per_mol": {"the rest": -27, "the ligand": 0}}, "ceilings_on_the_rate": {"method": "A rough ceiling, as no path was searched: the equilibrium constant, times the rate at which the two products would rejoin if every collision of hard spheres 5 Å across did so, and at most kT/h. A barrier to rejoining, a change of spin or the need to line up makes the real rate lower, perhaps by powers of ten. It's the forward rate alone, in the high-pressure limit, so a small molecule at a reactor's pressure can be far slower, and a surface far faster. The rates aren't checked against measurements, and an error of 10 kJ/mol changes one 8-fold at 300 °C. The methods share their entropies, whose error can be tenfold too, and isn't in the spread.", "200 °C": {"log10_of_the_rate_per_s": {"ωB97M-V": -29.1, "PBE0-D3(BJ)": -30.1, "r²SCAN-D4": -30.6, "ωB97M(2)": -30.8, "CCSD(T)": -30.7}, "spread_across_methods_in_powers_of_ten": 1.6, "in_ωB97M-V": {"set_by": "the products' parting", "ΔH_kJ_per_mol": 422, "log10_of_the_prefactor_of_exp(−ΔH/RT)_per_s": 17.4}}, "300 °C": {"log10_of_the_rate_per_s": {"ωB97M-V": -21.0, "PBE0-D3(BJ)": -21.8, "r²SCAN-D4": -22.2, "ωB97M(2)": -22.3, "CCSD(T)": -22.3}, "spread_across_methods_in_powers_of_ten": 1.3, "in_ωB97M-V": {"set_by": "the products' parting", "ΔH_kJ_per_mol": 421, "log10_of_the_prefactor_of_exp(−ΔH/RT)_per_s": 17.4}}, "400 °C": {"log10_of_the_rate_per_s": {"ωB97M-V": -15.3, "PBE0-D3(BJ)": -15.9, "r²SCAN-D4": -16.3, "ωB97M(2)": -16.4, "CCSD(T)": -16.4}, "spread_across_methods_in_powers_of_ten": 1.1, "in_ωB97M-V": {"set_by": "the products' parting", "ΔH_kJ_per_mol": 421, "log10_of_the_prefactor_of_exp(−ΔH/RT)_per_s": 17.4}}}, "species": [{"species": "HfBr4", "name": "hafnium tetrabromide", "formula": "Br4Hf", "spin": "singlet", "starts_relaxed": {"by the learned potential": 16, "by DFT, until clearly higher": 3}, "in_PBE0-D3(BJ)": {"bonds_to_the_centre": [{"ligand": "Br", "count": 4, "distances_Å": {"Hf–Br": 2.448}, "bond_order": 1.13, "relaxed_force_constant_N_per_m": 223, "ligand's_intrinsic_charge_e": -0.26}], "angles_degrees": {"Br–Hf–Br": [109, 110]}, "centre's_charge_e": {"intrinsic": 1.05, "Bader": 2.27}, "dipole_moment_D": 0.0, "highest_filled_level_eV": -8.84, "orbital_gap_eV": 6.58, "zero_point_energy_kJ_per_mol": 8.3, "entropy_at_298_K_J_per_mol_K": 402, "strongest_harmonic_infrared_bands_[cm⁻¹,km/mol]": [[275, 135]], "atoms_Å": "Hf 0.000 0.000 0.000; Br -1.621 -1.117 -1.455; Br 2.182 0.061 -1.109; Br -0.751 2.286 0.452; Br 0.190 -1.232 2.108"}}, {"species": "HfBr3", "name": "hafnium tribromide", "formula": "Br3Hf", "spin": "doublet", "⟨S²⟩_in_ωB97M-V": 0.751, "starts_relaxed": {"by the learned potential": 16, "by DFT, until clearly higher": 5}, "in_PBE0-D3(BJ)": {"bonds_to_the_centre": [{"ligand": "Br", "count": 3, "distances_Å": {"Hf–Br": 2.452}, "bond_order": 1.1, "relaxed_force_constant_N_per_m": 214, "ligand's_intrinsic_charge_e": -0.3}], "angles_degrees": {"Br–Hf–Br": [120]}, "centre's_charge_e": {"intrinsic": 0.89, "Bader": 1.82}, "centre's_intrinsic_spin_population": 1.06, "dipole_moment_D": 0.01, "highest_filled_level_eV": -6.07, "orbital_gap_eV": 3.65, "zero_point_energy_kJ_per_mol": 5.6, "entropy_at_298_K_J_per_mol_K": 375, "strongest_harmonic_infrared_bands_[cm⁻¹,km/mol]": [[276, 95]], "atoms_Å": "Hf 0.000 0.000 0.000; Br 1.179 -1.438 -1.599; Br 0.042 2.436 -0.280; Br -1.212 -0.999 1.884"}}, {"species": "Br", "name": "bromine atom", "formula": "Br", "smiles": "[Br]", "spin": "doublet", "⟨S²⟩_in_ωB97M-V": 0.752}], "run_times": ["search over shapes, conformers and spins, with the learned potential OrbMol-v2, 2 runs (4 to 5 atoms): 12 to 16 s each on 4 vCPUs (AMD EPYC).", "PBE0-D3(BJ) relaxations and vibrations, in the DFT code (5 atoms): 403 s on 8 vCPUs (AMD EPYC).", "single points in four functionals, with PBE0's charges and bond orders, in the DFT code (5 atoms): 71 s on 8 vCPUs (AMD EPYC).", "PBE0-D3(BJ) relaxations and vibrations, in the DFT code, 2 runs (1 to 4 atoms): 7 to 984 s each on 4 vCPUs (AMD EPYC, Intel Xeon).", "single points in four functionals, with PBE0's charges and bond orders, in the DFT code, 2 runs (1 to 4 atoms): 12 to 160 s each on 4 vCPUs (AMD EPYC, Intel Xeon).", "PBE0 single points without and with spin–orbit coupling, in the DFT code, 3 runs (2 to 5 atoms): 3 to 55 s each on 4 vCPUs (AMD EPYC).", "CCSD(T) in a triple-zeta basis, and MP2 in a quadruple-zeta one, in the DFT code, 2 runs (4 to 5 atoms): 119 to 277 s each on 16 vCPUs (AMD EPYC).", "CCSD(T) in a triple-zeta basis, and MP2 in a quadruple-zeta one, in the DFT code (1 atoms): 4 s on 4 vCPUs (AMD EPYC).", "PBE0-D3(BJ) single points of the two unrelaxed fragments, in the DFT code (4 atoms): 18 s on 4 vCPUs (AMD EPYC)."]}